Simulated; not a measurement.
{"formula": "La2O3", "space_group": "P-3m1", "property": "point defect", "of": {"defect": "interstitial N"}, "method": {"name": "HSE06 supercell at one k-point, with the atoms relaxed from where r²SCAN left them after a search in PBEsol, and corrected for its size, with r²SCAN's changes of energy in a larger supercell of 120 atoms", "program": "VASP 6.6.1, with our DFT code for the band gap and the permittivities, and pydefect 0.10.1 for the correction", "known_error": "This sort of defect wasn't checked systematically, but donors' levels deeper than 0.1 eV were 0.3 eV from measured ones on average, and anion vacancies' 0.5 eV; those tests had no larger supercell and no relaxation in the hybrid. This method failed a later check on impurities of many sorts, though it would have passed without the cases in Ge. It missed 11 of 52 measured levels, and we allowed at most a fifth. With each missed one put at a band edge, it was off by 17% of the gap on average, and a guess of mid-gap by 24%. That leaves out 54 more, which it hadn't settled or hadn't been run for. Of the 33 in hosts other than Ge it missed 2, and was off by 9%, against that guess's 24%."}, "notes": ["Charges from +3 to −3 were calculated, in a supercell of 60 atoms whose images lie 10.0 Å apart. There, at one mean-value k-point, away from Γ, VASP relaxed 30 defect structures with PBEsol, and then, with r²SCAN, the best at each charge that the defect held. A relaxation stops, often at its first step in the second functional, once it is predicted to gain under 4 meV more in the first or 8 meV in the second, and that gain is counted. One that runs out of steps may have up to 50 meV left. The size correction (after Kumagai and Oba) uses a static permittivity of 26 to 27 by axis.", "Each charge's spin was chosen at a k-point that splits degenerate levels, and in PBEsol unless another came close there, so a higher one may be the true one. Only its likeliest places were calculated, so a lower one may have been missed. Only the nearest neighbours are listed, so longer bonds may be left out.", "The remaining notes are on the crystal's structure and ground state.", "The gap in r²SCAN is typically 20 to 30% too narrow, by our tests."], "caution": "Some of these results are doubtful; see the notes after them.", "values": {"host_band_gap_eV": 5.28, "stable_charges": [3, 2, 1, 0, -1, -3], "further_charges_may_be_stable": true, "transition_levels": [{"charges": "+3/+2", "above_valence_band_eV": 1.15, "below_conduction_band_eV": 4.12}, {"charges": "+2/+1", "above_valence_band_eV": 1.66, "below_conduction_band_eV": 3.62}, {"charges": "+1/0", "above_valence_band_eV": 2.17, "below_conduction_band_eV": 3.11}, {"charges": "0/-1", "above_valence_band_eV": 2.51, "below_conduction_band_eV": 2.77}, {"charges": "-1/-3", "above_valence_band_eV": 3.65, "below_conduction_band_eV": 1.63}], "capture_of_a_carrier": {"charge_before": 0, "captures": "electron", "zero_phonon_line_eV": 2.77, "relaxation_energy_eV": 1.21, "mean_phonon_energy_meV": 85, "huang_rhys_factor": null, "classical_barrier_to_nonradiative_capture_eV": 0.5, "emission_peak_if_radiative_eV": 1.56, "emission_width_at_300_K_eV": 0.78}}, "structure": {"cell": {"a": 3.935, "c": 6.126}, "sites": [["La", "2d", "1/3", "2/3", 0.2461], ["O", "1a", 0, 0, 0], ["O", "2d", "1/3", "2/3", 0.6461]], "relaxed_in": "r²SCAN", "starting_structure": "a calculated one from the Materials Project"}, "ground_state": {"method": "r²SCAN", "program": "our DFT code", "energy_above_hull_meV_per_atom": 0, "magnetic_order": "none"}, "notes_on_the_results": {"notes": ["VASP then relaxed the perfect cell and seven of the defect's structures in HSE06, on the same lattice. The perfect cell's atoms moved by up to 0.01 Å, which gained 0.01 eV, and the defect's structures were given the same moves beforehand. The valence-band top is the perfect cell's highest level, moved by r²SCAN's step from its k-point to the true top. The gap of 5.28 eV is HSE06's by our DFT code on r²SCAN's structure, less the 0.01 eV by which relaxing narrowed it at the cell's k-point.", "With r²SCAN, VASP also relaxed the states that are stable or nearly so in a larger supercell, of 120 atoms whose images lie 13.6 Å apart, and corrected them likewise. That changed their energies by −0.21 eV at +3, −0.16 eV at +2, +0.07 eV at +1, +0.04 eV at 0, −0.10 eV at −1, −0.07 eV at −2 and −0.15 eV at −3. HSE06 wasn't run in that cell, and its energies at those charges are given the same changes. A still larger cell might move a level by up to as much again, either way.", "As the Fermi level rises through the gap, the defect's charge goes from +3 to +2, then +1, then 0, then −1, then −3. (+3/+2) lies 1.15 eV above the valence-band top and 4.12 eV below the conduction-band bottom. (+2/+1) lies 1.66 eV above the valence-band top and 3.62 eV below the conduction-band bottom. (+1/0) lies 2.17 eV above the valence-band top and 3.11 eV below the conduction-band bottom. (0/−1) lies 2.51 eV above the valence-band top and 2.77 eV below the conduction-band bottom. (−1/−3) lies 3.65 eV above the valence-band top and 1.63 eV below the conduction-band bottom. It takes more than one electron at once (negative U), and there the charge −2 lies 0.50 eV higher.", "Counting from the valence-band top, the study from r²SCAN's energies, in HSE06's gap of 5.29 eV on r²SCAN's structure, has (+3/+2) at 1.13 eV; (+2/+1) at 1.65 eV; (+1/0) at 2.13 eV; (0/−1) at 2.46 eV; (−1/−3) at 3.54 eV.", "At a charge of −3, it has 6 La at 2.53 Å and 7 O at 2.71 to 3.08 Å. At a charge of −1, it has 1 O at 1.40 Å, and one O atom has moved 0.8 Å away from it. At a charge of 0, with one unpaired electron and 84% of the atoms' spin on one N and one O, it has 1 O at 1.34 Å, and one O atom has moved 0.7 Å away from it. At a charge of +1, with two unpaired electrons and 87% of the atoms' spin on one N and one O, it has 1 O at 1.26 Å. At a charge of +2, with one unpaired electron and 55% of the atoms' spin on one N, it has 2 O at 1.37 Å.", "The defect's own relaxation in HSE06 gained 0.09 eV at +3, 0.03 eV at +2, 0.02 eV at +1, 0.02 eV at 0, 0.02 eV at −1, 0.01 eV at −2 and 0.01 eV at −3.", "At a charge of 0 the defect can capture an electron from the conduction-band bottom, which frees 2.77 eV. The atoms then move, by 5.2 amu^½ Å in mass-weighted distance, and give 1.21 eV to phonons, so the emission peaks at 1.56 eV. Of that relaxation, 0.37 eV is the correction for the cell's size, mostly for the ions' polarisation beyond it. The motion and its forces are only those within the cell. By the forces that set off that motion, the phonons' mean energy is 85 meV, and so the Huang–Rhys factor is 14. That makes the band 0.76 eV wide at half its height in the cold, and 0.78 eV at 300 K. The two states' parabolas cross 0.50 eV up, which is the classical barrier to capture without light. Any error in HSE06's gap passes into these energies. Stiff modes rule the phonons' mean energy, and far softer ones the atoms' motion, so that Huang–Rhys factor can't be trusted. In our one test, HSE06 put the emission of C in GaN 0.6 eV too low.", "Much of the conduction-band bottom lies on La, whose 4f levels r²SCAN misplaces, so the defect's levels are less sure than usual. The search stops at a charge of +3, though the defect has more electrons to lose. So a level may be missing where the Fermi level is low.", "HSE06 often makes so wide a gap too narrow, by a few tenths of an eV or, in the widest, by over 2 eV, so levels may lie further from one edge or both than is given, and one just inside the true gap may be missed.", "The functionals r²SCAN and HSE06 agree that this defect can turn positive (a donor level) or negative (an acceptor level), and that it is stable at a charge of +3, +2, +1, 0, −1 and −3. A level counts here however deep it is, and needn't dope the crystal. Further charges may be stable in each. Of the levels that can be compared, (−1/−3) differs most: r²SCAN and HSE06 put it 67% and 69% of the way up their gaps, and differ by 2% of the gap. These results aren't independent: the hybrid starts from r²SCAN's structures and spins and tries no other charge, and r²SCAN takes HSE06's band edges. The defect wasn't calculated in DD-RSH-CAM."]}, "run_times": {"this_property": ["Our DFT code, r²SCAN single point (5 atoms, 144 k-points): 5 s on 4 vCPUs (AMD EPYC).", "Our DFT code, HSE06 single point with band energies (5 atoms, 75 k-points, bands at 7 k-points): 27 s on 16 vCPUs (AMD EPYC).", "Our DFT code, r²SCAN single point with band energies (5 atoms, 288 k-points, bands at 4 k-points): 5 s on 4 vCPUs (AMD EPYC).", "Our DFT code, r²SCAN DFPT Γ-point phonons, permittivity and Born charges with their ground state (5 atoms, 144 k-points, further k-points of its own for the field's response): 17 s on 4 vCPUs (AMD EPYC).", "pydefect, finite-size charge corrections, 48 runs: 1 to 4 s each on 4 vCPUs, summing to 1.8 min.", "Its runs, timed or not, include those on the perfect crystal, and the semilocal search for the defect's structures."]}}